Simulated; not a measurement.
{"formula": "LaFeP", "space_group": "P4/nmm", "property": "magnetic ordering temperature, exchange couplings and magnons", "method": {"name": "r²SCAN linear response, with a classical Monte Carlo", "program": "The DFT code and UppASD 6.0.2"}, "notes": ["The spins are turned slightly, with all the electrons free to relax, and the energy is mapped on E = −Σ J e·e over pairs of unit vectors, so a positive J favours parallel spins.", "The Curie–Weiss temperature is much rougher than an ordering temperature, and can have the wrong sign where couplings compete.", "A coupling's neighbours are the number of such pairs that an atom of its first site has, on average.", "The remaining notes are on the crystal's structure and ground state.", "In square sheets of Fe in tetrahedra, r²SCAN gives moments that are too large, and often a gap. Real crystals with such sheets are mostly metals, with smaller moments or, as in FeSe and LiFeAs, no magnetic order."], "caution": "Some of these results are doubtful; see the notes after them.", "structure": {"origin_choice": 2, "cell": {"a": 3.827, "c": 8.367}, "sites": [["La", "2c", 0.25, 0.25, 0.2908], ["Fe", "2a", 0.75, 0.25, 0], ["P", "2c", 0.25, 0.25, 0.8648]], "relaxed_in": "r²SCAN+rVV10", "starting_structure": "a calculated one from the Alexandria database"}, "values": {"neel_temperature_K": 277, "mean_field_temperature_K": 569, "curie_weiss_temperature_K": -1060, "model_keeps_the_order": true, "magnon_bandwidth_meV": 283, "fastest_magnon_speed_km_per_s": 98, "slowest_magnon_speed_km_per_s": 71, "mean_spins_by_hirshfeld_partitioning_μB": {"Fe": 0.95}, "chief_couplings": [{"pair": "Fe–Fe", "distance_Å": 2.71, "neighbours": 4, "spins": "opposed", "J_meV": -49.0}, {"pair": "Fe–Fe", "distance_Å": 3.83, "neighbours": 4, "spins": "parallel", "J_meV": -14.3}, {"pair": "Fe–Fe", "distance_Å": 5.41, "neighbours": 4, "spins": "parallel", "J_meV": -3.3}, {"pair": "Fe–Fe", "distance_Å": 6.05, "neighbours": 8, "spins": "opposed", "J_meV": -2.4}, {"pair": "Fe–Fe", "distance_Å": 10.33, "neighbours": 8, "spins": "opposed", "J_meV": -0.19}, {"pair": "Fe–Fe", "distance_Å": 10.33, "neighbours": 8, "spins": "opposed", "J_meV": -0.06}]}, "ground_state": {"method": "r²SCAN+rVV10", "program": "dft", "energy_above_hull_meV_per_atom": 318, "magnetic_order": "antiferromagnetic"}, "notes_on_the_results": {"notes": ["The state that began with all its spins parallel has moments of quite other sizes, and lies 63 meV per spin above this order in r²SCAN+rVV10, which is far less than in the model. So its spins don't follow the model, and none of these values can be relied on.", "In this calculation it is a metal. The spins of Fe are given the atoms' own moments, by Hirshfeld's partitioning, since the DFT code's figure for the moment that turns with each is much smaller, or of the other sign. The magnons depend on that choice, and are rough.", "All of one atom's couplings add up to: Fe +147 meV. In such a sum each counts as positive where it favours this order. The model fades them out between 12 and 24 Å, and each sum is of the faded ones, though the chief couplings are given whole. In the model, parallel spins lie 210 meV per spin above this order, with the structure held.", "In the model this order is stable against every small turn, so no spiral, canting or other order lies lower.", "Moments this small change their size as they turn, which the model leaves out, so the temperatures may be wrong by a factor of two or more. Couplings that oppose this order cancel 36% of those that favour it. The Monte Carlo's figure is sensitive to errors in that share.", "The magnons are from linear spin-wave theory without anisotropy. The higher magnons would be broadened by the electrons' spin flips. The model holds these small moments at a fixed size, so its magnons may be far off.", "The response is on a k-mesh of 1,014 points, with a smearing of 0.1 eV.", "A metal's distant couplings converge slowly. In our test on 142 metals of up to 16 atoms, by the force theorem, a k-mesh 1.5 times as fine, with the couplings faded out by 36 Å, changed the mean-field temperature by a median 1%. It changed those stiffnesses and magnon speeds that we would give as values by a median 3%, and one in ten by over 14%, and it reversed the order's stability against small turns in 9 of the metals.", "The remaining notes are on the crystal's structure and ground state.", "DFT often gives a metal weak moments that the real one lacks, so this one's may not be real."]}, "run_times": {"this_property": ["r²SCAN single point (6 atoms, 128 k-points, spin-polarised, light settings): 30 s on 4 vCPUs (Intel Xeon).", "r²SCAN single point with exchange couplings (6 atoms, 1,014 k-points, spin-polarised): 6.4 min on 8 vCPUs (Intel Xeon).", "UppASD, classical Heisenberg Monte Carlo temperature scan with the model's ground state and spin waves (2 spins and 940 couplings per cell, supercells of some thousands of spins): 6.2 min on 2 vCPUs (Intel Xeon).", "Together these used 66 vCPU-minutes."]}}